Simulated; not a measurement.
{"formula": "KEuCr2O8", "space_group": "C2/m", "property": "Mössbauer parameters", "of": {"nucleus": "151Eu"}, "method": {"name": "r²SCAN", "program": "dft", "known_error": "In our tests its isomer shifts missed 26 measured ones by 1.3 mm/s on average, of a range of 14."}, "notes": ["The parameters are for atoms at rest. Velocities are for the γ ray of 21.54 keV. The coupling is eQVzz, for the ground level's tabulated quadrupole moment Q of +903 mb (Stone, IAEA, INDC(NDS)-0833, 2021).", "The isomer shift is against EuF₃, from the density at the nucleus by a straight line that is fitted to the measured shifts of 26 sites. It spreads the shifts of Eu(II) about half as widely again as they are measured. For Eu(III) it has held only in oxides and a fluoride. Beside Cl and Br, r²SCAN left that ion partly divalent, and its shift 4 mm/s too low. We haven't compared this nucleus's calculated couplings with measured ones.", "Spin–orbit coupling is left out, which can move the gradients at and beside Eu. In our tests it moved some heavy elements' by next to nothing, and Bi's in Bi₂Se₃ by over half.", "The gradients are those of the magnetic state, whose order, uneven filling of the orbitals or slight distortion can give a site a gradient or an asymmetry that the structure's symmetry forbids.", "The line was fitted to shifts from −13.6 to +0.8 mm/s, so one outside that range may be further off.", "The remaining notes are on the crystal's structure and ground state.", "r²SCAN puts Eu's filled 4f levels too high, which narrows the gap of a compound of divalent Eu or closes it, and its volume can be 5% too small. It also binds trivalent Eu too weakly, by about 0.6 eV for each Eu atom beyond its usual error, in our test against measurement.", "Beside the open 4f shell of trivalent Ce, Eu or Yb, the gap in r²SCAN usually opens at the 4f levels, and was 4 to 8 times too narrow in our tests on five oxides.", "r²SCAN can choose the wrong magnetic order, or give one to a crystal that really has none."], "caution": "The crystal's structure or ground state is in some doubt; see the notes after the results.", "values": {"sites": {"Eu": {"isomer_shift_mm_per_s": 1.6, "quadrupole_coupling_mm_per_s": null}}}, "structure": {"cell": {"a": 8.933, "b": 5.834, "c": 8.062, "beta": 92.2}, "sites": [["K", "2a", 0, 0, 0], ["Eu", "2c", 0, 0, 0.5], ["Cr", "4i", 0.3776, 0, 0.7267], ["O", "4i", 0.2509, 0, 0.5732], ["O", "4i", 0.3012, 0, 0.9023], ["O", "8j", 0.0181, 0.2659, 0.2893]], "relaxed_in": "r²SCAN", "starting_structure": "a guess, made by putting other elements into another crystal's structure, and relaxing or resizing it with learned potentials"}, "ground_state": {"method": "r²SCAN", "program": "dft", "energy_above_hull_meV_per_atom": 1, "magnetic_order": "ferromagnetic", "kind_of_order_is_decided_in_this_method": false}, "notes_on_the_results": {"notes": ["At Eu the calculation gives a quadrupole coupling eQVzz of −13.06 mm/s, from Vzz = −10.4 at 51° to its shortest bond (to O) and η = 0.10, with Vzz in 10²¹ V/m².", "No quadrupole coupling is given as a value, since the f shell isn't half full, and this calculation can't be relied on for which of its orbitals are filled.", "No hyperfine field is given, since in our tests at Eu and Gd its contact part was 3 to 8 times the whole measured field.", "The remaining notes are on the crystal's structure and ground state.", "The crystal's relaxation began in space group P-3 with 12 atoms in the primitive cell, and didn't keep that symmetry.", "Its Eu has a moment of about 6 μB, which marks it as trivalent, or nearly so. The real trivalent ion has no moment in its ground state, since its orbital moment, which is left out here, cancels its spin. r²SCAN also puts its one empty majority-spin 4f level at or just above the Fermi level, which closes any real gap or makes it far too narrow.", "The magnetic order is undecided, since an order that lay near or below parallel spins in rougher runs has no final run on this structure."]}, "run_times": {"this_property": ["r²SCAN single point with electric field gradients (24 atoms, 96 k-points, spin-polarised): 3.0 min on 16 vCPUs (Intel Xeon)."]}}